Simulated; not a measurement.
{"material": "amorphous Sb₁₁Te₈₉", "family": "selector and phase-change alloys", "design": {"base": "Te", "second": "Sb", "second_percent": 11, "third": null, "third_percent": 0, "fourth": null, "fourth_percent": 0}, "nominal_atomic_percent": {"Sb": 11.0, "Te": 89.0}, "method": "One cell of this glass. A learned potential (a NEP) made a melt of about 100 atoms at 1400 K. The DFT code then cooled it on r²SCAN+rVV10's own forces, from 1200 to 300 K at 14 K/ps under 0.3 GPa, at Γ, with large-core PAW datasets, a cutoff of 300 eV, a smearing of 0.15 eV, steps of 12 fs and a loose convergence of the electrons. It then relaxed the atoms and the volume at 0 K, with its usual datasets. One cell's values scatter about the glass's. The load was chosen to bring six trial glasses near their measured densities when a learned potential cooled them. So fast a quench leaves more disorder than a real glass has, and the composition may really crystallise or unmix. The DFT code calculated the cells in r²SCAN+rVV10 at Γ, without spin. A cell counts as relaxed if no force is over 0.15 eV/Å. A learned potential proposes how the ions follow a strain or a field, and directions in which it slides are pinned. That can leave one cell's modulus a fifth too high. The moduli are Voigt's averages, an upper bound. Neighbours are counted within 0.4 Å of the sum of their covalent radii but not across four-membered rings, and their means are over the atoms. The mean bond length averages each kind of bond's median. The formation energy is from the elements' crystals, in the same build and at the same cutoff but on their own k-meshes, with no correction. The electrons' responses are plain r²SCAN's. ε∞ and the Born charges are by perturbation theory, on a shifted 2×2×2 mesh. The spectrum is the DFT code's, of independent electrons on a 2×2×2 mesh, with the empty bands raised by HSE06's shift. Tauc's line is fitted where α is 100,000 to 400,000 per cm. The index is at 1550 nm, from that spectrum alone. The index leaves out the defects' absorption, below the Tauc gap or under 0.25 eV in r²SCAN. From that cut up to the foot of the range of Tauc's fit, or to 0.2 eV above the cut if that is higher, ε₂ is capped by a curve of Tauc's form, (1 − cut/E)², which is scaled to meet the spectrum there, so that ε₂ falls to zero with no step. That shape is a choice. The cut, and the share of ε₂ that the cap keeps, are the whole glass's. A nearly gapless cell's index can be a fifth from the others'. In plain r²SCAN this cell's gap is 0.77 eV at Γ, but 0.51 eV on the spectrum's mesh, so a gap at Γ overstates its band gap.", "check_against_measurements": "None of these values has been checked against measurements.", "atoms_in_the_cell": {"Sb": 10, "Te": 87}, "density_g_per_cm3": 5.681, "youngs_modulus_gpa": null, "mean_coordination": 2.268, "mean_bond_length_angstrom": 2.838, "formation_energy_ev_per_atom": 0.089, "static_dielectric_constant": 37.68, "refractive_index": 4.622, "tauc_gap_ev": 0.733, "bulk_modulus_gpa": null, "shear_modulus_gpa": null, "electronic_dielectric_constant": 18.072, "hse06_gap_between_levels_at_gamma_ev": 1.053, "failures": [], "structure_relaxed_by_dft": {"cubic_cell_side_angstrom": 15.327, "positions_angstrom": {"Sb": [[4.378, 11.093, 13.415], [2.087, 0.233, 6.153], [13.566, 0.788, 14.614], [14.174, 12.784, 0.709], [4.756, 5.047, 4.464], [0.442, 5.286, 6.307], [2.076, 4.526, 10.917], [2.816, 13.583, 2.043], [0.455, 3.994, 2.378], [9.995, 1.369, 13.34]], "Te": [[2.878, 10.691, 11.025], [8.943, 4.358, 6.949], [9.464, 4.714, 12.299], [0.569, 14.305, 12.459], [14.683, 0.937, 6.837], [7.38, 6.303, 3.648], [13.386, 1.601, 2.201], [14.562, 6.541, 2.042], [10.823, 4.657, 3.16], [8.21, 4.091, 2.154], [10.837, 7.282, 2.356], [15.308, 3.204, 8.339], [4.664, 5.816, 11.572], [8.549, 9.874, 7.366], [11.95, 13.766, 3.46], [8.519, 2.158, 9.835], [0.697, 10.72, 3.588], [6.591, 7.94, 7.015], [7.725, 1.646, 15.036], [3.296, 8.953, 5.819], [0.354, 10.491, 6.379], [11.038, 1.504, 6.085], [5.556, 13.286, 0.302], [14.508, 13.707, 8.775], [10.815, 0.91, 2.932], [1.59, 0.661, 1.122], [11.519, 7.671, 9.506], [8.795, 10.576, 13.316], [5.923, 3.918, 13.232], [10.847, 8.655, 13.656], [8.983, 15.111, 11.204], [12.614, 9.185, 5.404], [1.458, 11.738, 0.275], [9.65, 6.362, 14.584], [5.154, 14.373, 4.622], [3.555, 7.45, 13.483], [6.12, 2.995, 5.935], [4.798, 3.404, 2.193], [10.43, 10.742, 1.187], [11.949, 14.373, 9.856], [7.451, 5.906, 8.662], [2.057, 3.547, 4.776], [9.09, 14.882, 6.316], [11.422, 10.47, 10.199], [14.47, 6.601, 13.177], [4.03, 10.571, 3.518], [13.274, 11.907, 6.772], [6.057, 8.817, 13.59], [3.019, 5.112, 0.901], [6.603, 7.764, 1.292], [6.642, 12.352, 5.961], [2.911, 1.885, 8.315], [0.61, 4.216, 13.316], [10.313, 12.915, 7.97], [13.591, 7.867, 7.754], [3.0, 7.126, 8.4], [14.434, 10.825, 9.814], [6.851, 1.155, 3.885], [8.59, 9.796, 10.494], [4.71, 9.39, 9.347], [5.357, 0.447, 8.363], [3.879, 7.662, 2.079], [3.214, 1.865, 14.594], [7.824, 14.572, 1.203], [2.424, 12.946, 7.386], [13.043, 10.501, 2.093], [11.581, 2.154, 8.867], [2.988, 0.263, 12.236], [13.732, 4.41, 4.536], [11.179, 14.563, 14.733], [1.367, 7.672, 4.109], [10.05, 8.297, 4.888], [0.373, 13.582, 3.726], [11.603, 4.816, 7.872], [6.643, 11.879, 9.821], [12.181, 4.165, 12.044], [4.049, 13.608, 9.587], [5.793, 2.194, 10.904], [0.499, 7.889, 15.247], [13.068, 12.096, 13.453], [14.997, 10.299, 12.499], [9.58, 12.331, 3.382], [6.804, 10.468, 3.868], [14.011, 0.829, 11.573], [12.432, 3.381, 14.76], [0.942, 7.042, 10.397], [6.366, 12.881, 12.522]]}}, "notes_on_the_results": {"why_null": "Values of youngs_modulus_gpa, bulk_modulus_gpa and shear_modulus_gpa that aren't known to be sound are left out."}, "run_times": ["melt and quench on a learned NEP in LAMMPS, and an anneal on PET-MAD-S 1.6, of which only 4 hot melts are used here, 6 runs (97 to 104 atoms): 1,026 to 1,407 s each on 4 vCPUs (AMD EPYC).", "r²SCAN+rVV10 dynamics in the DFT code, for one of a quench's four stages, 16 runs (97 to 104 atoms): 173 to 314 s each on one H100.", "r²SCAN+rVV10 relaxation, 4 runs (97 to 104 atoms): 241 to 562 s each on 8 vCPUs (AMD EPYC, Intel Xeon).", "r²SCAN optical spectrum and HSE06 levels in the DFT code, 4 runs (97 to 104 atoms): 140 to 240 s each on 16 vCPUs (AMD EPYC).", "r²SCAN+rVV10 elastic constants in the DFT code, with the ions' moves proposed by the learned potential PET-MAD-S 1.6, 4 runs (97 to 104 atoms): 266 to 599 s each on 16 vCPUs (AMD EPYC, Intel Xeon).", "r²SCAN response to a field in the DFT code, 2 runs (97 to 98 atoms): 33 to 38 s each on one H100.", "r²SCAN+rVV10 force constants in the DFT code, along moves proposed by the learned potential PET-MAD-S 1.6, 2 runs (97 to 98 atoms): 180 to 393 s each on 16 vCPUs (Intel Xeon)."]}